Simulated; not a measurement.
{"material": "amorphous SiO₂/largely crystalline HfO₂ with an oxide layer of 75% Sr and 25% Ta", "family": "dipole layers between amorphous silica and largely crystalline hafnia", "design": {"dopant": "Sr", "codopant": "Ta", "share": 25}, "added_cations_1e14_per_cm2": {"Sr": 5.44, "Ta": 1.81}, "method": "Learned potentials made this structure. NEP89 quenched the two films, and PET-MAD relaxed them, and then, with every mass set to 25 u, melted the middle of the stack at 5000 K, held it at 3200 K for 4.5 ps, cooled it to 1400 K in 9 ps and then to 100 K, and relaxed it. r²SCAN at 500 eV (PAW, Γ point, dipole correction) then relaxed it for up to 12 steps, towards 0.12 eV/Å. Atoms tagged 0 stayed where the potentials put them, and those tagged 2 moved as one body. The undoped stacks' and crystalline oxides' values were calculated beforehand in the DFT code, with the same PAW files. A threshold shift is the vacuum step of a blank, which is the same stack with a layer of HfO₂, less this stack's.", "check_against_measurements": "This method missed its check: for six elements, differences between mean shifts were 0.32 V off, where 0.25 was allowed and predicting no change gives 0.44. That supports a large change's direction, and not its size. The other quantities are unchecked. Measured with Sr alone, in other stacks: the most negative of five caps of unknown dose (Kirsch et al., Applied Physics Letters, 2008), whose shifts were 0.25 to 0.6 V in size (Sivasubramani et al., VLSI Symposium 2007).", "limits": "There is no silicon channel, gate metal or fixed charge, and the layer was put at the interface by hand. The potentials have no explicit long-range electrostatics. PET-MAD's energies favour large dipoles more than r²SCAN's do, so it probably exaggerates differences between layers. The slab's free faces can set its gap. The melt's height is fixed by an assumed volume for each oxide, which the added thickness mostly repeats.", "note": "This is one small glass. Its step scatters from glass to glass by 0.6 to 1.2 V, depending on the layer, so only the mean of many is a prediction. A state's shares are as the DFT code divides it among the atoms, and another division would give other shares.", "zero_of_the_shifts": "The blank only adds HfO₂ to HfO₂, which should shift nothing, yet its vacuum step lies 0.26 ± 0.05 V from that of the stack with no layer, for an unknown cause. So the zero of these shifts is unsure by about that much, and those from the blank were mostly more negative than the measured ones.", "threshold_shift_of_all_cells_V": {"mean": -0.908, "standard_error": 0.078, "cells": 128, "mean_from_the_stack_with_no_layer": -0.643}, "r2SCAN": {"vacuum_step_hafnia_less_silica_eV": -1.856, "slab_gap_eV": 2.72, "highest_filled_state_shares": {"Si": 0.04, "O": 0.95, "Hf": 0.0, "Ta": 0.0, "Sr": 0.01}, "lowest_empty_state_shares": {"Si": 0.0, "O": 0.38, "Hf": 0.08, "Ta": 0.51, "Sr": 0.03}, "threshold_shift_V": 0.024, "largest_force_left_eV_per_angstrom": 0.11, "dopants": {"Sr": {"effective_coordination_number": 4.83, "oxygen_bond_angstrom": 2.523, "share_of_its_oxygens_on_Si": 0.77, "share_of_its_oxygens_on_Hf": 0.38}, "Ta": {"effective_coordination_number": 5.12, "oxygen_bond_angstrom": 1.946, "share_of_its_oxygens_on_Si": 0.27, "share_of_its_oxygens_on_Hf": 0.73}}, "Si_O_Si_bridges": 39, "oxygens_on_one_Si": 18, "O_O_bonds": 0}, "structure_from_the_learned_potentials": {"cell_angstrom": [10.5, 10.5, 29.0], "elements": "Si O O O O Si O Si O O O O O O O O Si O O O O Si Si O Si Si Si Si O O O O O O O O O Si O O O Si Si O O O Si O Si Si Si Si O O Si O O O O O O O Si Si O O Si Si O Si O O Hf O O O Hf O O Hf O Hf Hf Hf O O O Hf Hf Hf O O O O O O O O O O O Hf O Hf Hf O O O Hf Hf O Hf O Hf O O O O O Hf Hf O O O O O Hf O O O O Hf Hf O Hf O O O O O O O Hf Hf Ta O O Sr O O O O Sr O Sr O O Sr Sr Ta O O Sr", "tags": "1111100110011010000000000111011101111111110010011001101101101011000000012121111111212112121212121221222211211111112122222122211122122111222212221111111111111111111", "positions_angstrom": [[0.308, 7.826, 12.919], [2.563, 4.726, 11.811], [6.771, 4.892, 11.723], [3.659, 7.048, 11.006], [4.212, 0.032, 10.384], [8.188, 0.898, 6.696], [1.486, 5.811, 5.047], [2.79, 0.491, 11.114], [5.938, 8.498, 14.55], [5.612, 6.841, 7.043], [10.018, 4.666, 8.306], [8.414, 3.393, 10.158], [2.185, 9.565, 16.336], [2.063, 1.444, 7.667], [8.882, 9.077, 10.112], [3.98, 1.221, 5.718], [5.26, 0.381, 6.289], [0.76, 6.857, 7.362], [5.217, 0.581, 7.89], [10.128, 4.132, 5.8], [8.543, 2.496, 7.022], [6.962, 6.324, 7.842], [1.515, 7.2, 5.956], [6.756, 0.891, 5.884], [4.861, 9.972, 8.998], [2.355, 6.191, 11.008], [9.578, 2.262, 10.516], [7.809, 4.234, 15.577], [9.312, 0.175, 5.722], [5.893, 2.903, 10.186], [8.139, 9.368, 16.023], [1.09, 6.857, 11.859], [3.102, 7.544, 6.17], [10.138, 9.19, 12.313], [2.997, 2.079, 11.42], [2.721, 10.272, 12.563], [6.281, 9.404, 9.621], [2.974, 2.613, 15.266], [1.69, 0.13, 9.968], [10.267, 1.617, 9.138], [6.707, 5.419, 9.202], [5.898, 4.599, 13.084], [1.259, 4.335, 5.76], [4.125, 8.691, 8.305], [1.644, 5.758, 9.594], [7.865, 5.227, 6.976], [2.407, 1.551, 6.037], [9.777, 6.856, 13.668], [6.706, 9.696, 15.252], [0.943, 5.465, 8.183], [9.067, 4.085, 7.055], [7.771, 9.153, 8.969], [4.802, 3.392, 12.759], [0.387, 9.993, 7.586], [8.82, 9.809, 11.576], [9.363, 4.024, 15.258], [1.448, 0.438, 5.341], [8.803, 0.951, 11.26], [5.194, 5.902, 13.63], [7.754, 7.709, 8.275], [0.099, 2.884, 11.53], [8.077, 10.421, 8.041], [6.906, 4.1, 10.224], [3.2, 3.365, 12.375], [0.643, 8.482, 5.403], [5.111, 9.277, 5.964], [0.287, 9.986, 5.963], [4.492, 8.036, 6.848], [2.027, 2.975, 5.303], [0.948, 0.635, 8.587], [1.867, 4.512, 7.263], [3.558, 1.059, 15.038], [8.38, 9.683, 22.415], [8.387, 0.923, 18.28], [4.499, 9.676, 23.901], [6.096, 4.467, 18.338], [9.917, 0.847, 19.741], [5.893, 6.235, 20.083], [8.652, 7.83, 18.24], [5.586, 1.678, 16.049], [3.362, 6.198, 20.323], [4.799, 7.984, 19.735], [0.546, 0.921, 23.512], [2.111, 9.708, 18.352], [7.265, 0.934, 22.131], [8.656, 6.175, 20.244], [6.131, 7.72, 18.053], [5.797, 0.929, 23.525], [7.342, 6.084, 18.593], [3.137, 6.167, 22.42], [3.428, 9.647, 20.185], [1.69, 9.669, 23.939], [8.661, 2.634, 20.282], [4.5, 6.17, 23.902], [3.31, 4.636, 18.35], [1.692, 6.166, 23.939], [3.328, 7.73, 18.314], [6.945, 6.182, 23.953], [1.695, 2.667, 23.938], [0.627, 2.644, 19.905], [4.55, 4.426, 21.937], [0.548, 7.919, 23.516], [4.546, 0.924, 21.94], [0.547, 4.419, 23.515], [2.05, 2.716, 18.46], [3.209, 0.944, 18.346], [4.503, 2.678, 23.894], [5.929, 2.704, 20.238], [7.286, 2.779, 18.697], [9.99, 7.916, 19.806], [2.414, 3.198, 13.834], [4.687, 1.001, 19.775], [0.684, 0.906, 18.098], [10.02, 4.395, 19.85], [9.792, 0.933, 21.928], [3.367, 2.734, 20.185], [9.797, 7.928, 21.932], [4.55, 7.918, 21.943], [9.75, 9.682, 23.886], [5.796, 4.429, 23.527], [8.383, 6.182, 22.42], [0.893, 4.639, 18.302], [7.268, 7.93, 22.135], [6.946, 2.68, 23.947], [6.942, 9.68, 23.944], [8.64, 9.61, 20.164], [4.749, 4.443, 19.847], [5.909, 9.795, 19.571], [2.019, 0.919, 22.124], [9.751, 6.177, 23.894], [5.65, 1.686, 18.05], [8.381, 2.683, 22.416], [3.136, 9.67, 22.422], [0.835, 7.566, 18.134], [7.381, 9.498, 18.146], [0.735, 6.19, 20.259], [9.794, 4.431, 21.931], [2.023, 7.917, 22.13], [7.267, 4.436, 22.136], [2.019, 4.418, 22.125], [0.664, 9.601, 19.836], [9.753, 2.679, 23.888], [5.798, 7.926, 23.529], [3.135, 2.67, 22.417], [2.103, 10.116, 14.497], [7.421, 9.538, 12.28], [8.643, 4.373, 18.398], [0.074, 4.534, 13.109], [1.365, 8.367, 14.069], [0.687, 0.663, 14.497], [7.307, 2.865, 16.446], [5.918, 10.143, 16.681], [6.227, 1.222, 11.852], [6.928, 3.99, 14.2], [5.703, 7.708, 12.069], [6.604, 0.7, 14.551], [7.461, 5.68, 16.311], [5.126, 6.674, 15.87], [9.825, 1.708, 16.133], [2.049, 6.161, 18.847], [4.371, 3.281, 15.762], [1.827, 2.733, 16.39], [9.63, 7.352, 15.969]]}, "structure_after_r2SCAN": {"cell_angstrom": [10.5, 10.5, 29.0], "elements": "Si O O O O Si O Si O O O O O O O O Si O O O O Si Si O Si Si Si Si O O O O O O O O O Si O O O Si Si O O O Si O Si Si Si Si O O Si O O O O O O O Si Si O O Si Si O Si O O Hf O O O Hf O O Hf O Hf Hf Hf O O O Hf Hf Hf O O O O O O O O O O O Hf O Hf Hf O O O Hf Hf O Hf O Hf O O O O O Hf Hf O O O O O Hf O O O O Hf Hf O Hf O O O O O O O Hf Hf Ta O O Sr O O O O Sr O Sr O O Sr Sr Ta O O Sr", "tags": "1111100110011010000000000111011101111111110010011001101101101011000000012121111111212112121212121221222211211111112122222122211122122111222212221111111111111111111", "positions_angstrom": [[0.298, 7.897, 12.802], [2.567, 4.809, 11.699], [6.7, 4.879, 11.627], [3.659, 7.155, 10.909], [4.208, 0.066, 10.359], [8.188, 0.898, 6.696], [1.486, 5.811, 5.047], [2.767, 0.517, 11.043], [5.668, 8.602, 14.322], [5.612, 6.841, 7.043], [10.018, 4.666, 8.306], [8.349, 3.379, 10.06], [2.088, 9.638, 16.179], [2.063, 1.444, 7.667], [8.86, 9.068, 10.117], [3.98, 1.221, 5.718], [5.26, 0.381, 6.289], [0.76, 6.857, 7.362], [5.217, 0.581, 7.89], [10.128, 4.132, 5.8], [8.543, 2.496, 7.022], [6.962, 6.324, 7.842], [1.515, 7.2, 5.956], [6.756, 0.891, 5.884], [4.861, 9.972, 8.998], [2.372, 6.276, 10.935], [9.535, 2.289, 10.454], [7.618, 4.321, 15.403], [9.312, 0.175, 5.722], [5.816, 2.91, 10.076], [7.91, 9.443, 15.766], [1.096, 6.925, 11.771], [3.102, 7.544, 6.17], [10.196, 9.3, 12.226], [2.88, 2.122, 11.262], [2.704, 10.32, 12.49], [6.281, 9.413, 9.631], [2.78, 2.718, 15.088], [1.672, 0.075, 9.938], [10.274, 1.631, 9.117], [6.662, 5.435, 9.178], [5.757, 4.612, 12.935], [1.259, 4.335, 5.76], [4.125, 8.691, 8.305], [1.653, 5.799, 9.559], [7.865, 5.227, 6.976], [2.407, 1.551, 6.037], [9.695, 6.953, 13.472], [6.497, 9.792, 14.977], [0.943, 5.465, 8.183], [9.067, 4.085, 7.055], [7.77, 9.153, 8.96], [4.688, 3.384, 12.629], [0.387, 9.993, 7.586], [8.824, 9.854, 11.548], [9.179, 4.162, 15.089], [1.448, 0.438, 5.341], [8.766, 0.979, 11.19], [5.068, 5.93, 13.454], [7.754, 7.709, 8.275], [0.013, 2.942, 11.489], [8.077, 10.421, 8.041], [6.845, 4.088, 10.141], [3.098, 3.399, 12.217], [0.643, 8.482, 5.403], [5.111, 9.277, 5.964], [0.287, 9.986, 5.963], [4.492, 8.036, 6.848], [2.027, 2.975, 5.303], [0.948, 0.635, 8.587], [1.867, 4.512, 7.263], [3.381, 1.173, 14.894], [8.056, 9.772, 22.13], [8.099, 1.009, 18.012], [4.175, 9.766, 23.616], [5.799, 4.551, 18.075], [9.608, 0.94, 19.462], [5.577, 6.324, 19.811], [8.35, 7.913, 17.975], [5.382, 1.792, 15.787], [3.042, 6.275, 20.048], [4.498, 8.07, 19.454], [0.222, 1.011, 23.227], [1.82, 9.817, 18.147], [6.941, 1.024, 21.847], [8.347, 6.271, 19.974], [5.832, 7.813, 17.784], [5.473, 1.018, 23.24], [7.035, 6.177, 18.335], [2.813, 6.257, 22.136], [3.112, 9.724, 19.909], [1.366, 9.759, 23.654], [8.354, 2.727, 20.014], [4.176, 6.26, 23.618], [3.002, 4.729, 18.073], [1.368, 6.256, 23.655], [3.044, 7.785, 18.05], [6.621, 6.272, 23.668], [1.371, 2.757, 23.654], [0.309, 2.734, 19.629], [4.226, 4.516, 21.652], [0.224, 8.009, 23.231], [4.222, 1.014, 21.655], [0.223, 4.509, 23.23], [1.746, 2.808, 18.209], [2.909, 1.053, 18.109], [4.179, 2.768, 23.609], [5.614, 2.794, 19.976], [6.994, 2.868, 18.446], [9.679, 8.014, 19.534], [2.249, 3.254, 13.636], [4.398, 1.099, 19.498], [0.395, 0.986, 17.831], [9.718, 4.493, 19.575], [9.468, 1.023, 21.643], [3.051, 2.841, 19.914], [9.473, 8.017, 21.647], [4.226, 8.008, 21.658], [9.426, 9.772, 23.601], [5.472, 4.519, 23.242], [8.059, 6.272, 22.136], [0.582, 4.738, 18.032], [6.944, 8.02, 21.85], [6.622, 2.77, 23.662], [6.618, 9.77, 23.66], [8.314, 9.694, 19.885], [4.437, 4.53, 19.563], [5.588, 9.887, 19.286], [1.695, 1.009, 21.839], [9.427, 6.267, 23.609], [5.368, 1.764, 17.781], [8.057, 2.773, 22.132], [2.812, 9.76, 22.137], [0.538, 7.685, 17.871], [7.091, 9.59, 17.882], [0.428, 6.292, 19.989], [9.47, 4.52, 21.646], [1.699, 8.007, 21.846], [6.943, 4.526, 21.852], [1.695, 4.508, 21.841], [0.338, 9.699, 19.596], [9.429, 2.768, 23.603], [5.474, 8.016, 23.245], [2.811, 2.76, 22.132], [1.986, 10.171, 14.361], [7.462, 9.572, 12.314], [8.342, 4.47, 18.143], [0.01, 4.648, 12.985], [1.355, 8.37, 13.973], [0.527, 0.654, 14.344], [7.12, 2.95, 16.256], [5.699, 10.255, 16.396], [6.207, 1.241, 11.733], [6.752, 3.98, 14.052], [5.722, 7.735, 11.94], [6.41, 0.806, 14.293], [7.209, 5.773, 16.08], [4.809, 6.777, 15.638], [9.559, 1.762, 15.834], [1.742, 6.258, 18.576], [4.156, 3.416, 15.577], [1.577, 2.842, 16.145], [9.346, 7.389, 15.745]]}, "run_times": ["melt and quench of 2 cells with the learned potential PET-MAD, 64 runs (163 atoms): 2,571 to 5,003 s each on 4 vCPUs (AMD EPYC, Intel Xeon).", "r²SCAN relaxation, 128 runs (163 atoms): 130 to 856 s each on 16 vCPUs (AMD EPYC, Intel Xeon).", "HSE06 single point, 4 runs (163 atoms): 419 to 709 s each on 16 vCPUs (AMD EPYC, Intel Xeon)."]}